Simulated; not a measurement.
{"formula": "NH4F", "space_group": "P-43m", "property": "refractive index and optical absorption", "method": {"name": "r²SCAN+rVV10 by independent particles, moved to HSE06's gap, without excitons, local fields, phonons or spin–orbit coupling", "program": "dft", "known_error": "In our tests on three crystals of molecules or rare-gas atoms the refractive index was 6 to 9% too high, partly because their relaxed cells are denser than the measured ones."}, "notes": ["The onsets rest on HSE06's gap, which is too narrow in such crystals, and leave out excitons, which lower a real edge and so take back much of that error, or reverse it. In our two tests, that gap lay 0.3 and 0.4 eV above the measured edge of absorption.", "The remaining notes are on the crystal's structure and ground state.", "In a crystal of molecules, the gap in r²SCAN+rVV10 was typically 35 to 45% narrower than by G₀W₀ in our tests."], "structure": {"cell": {"a": 3.241}, "sites": [["N", "1a", 0, 0, 0], ["H", "4e", 0.1847, 0.1847, 0.1847], ["F", "1b", 0.5, 0.5, 0.5]], "relaxed_in": "r²SCAN+rVV10", "starting_structure": "a calculated one from the Materials Cloud three-dimensional crystals database, as copied in the data set Massive Atomic Diversity"}, "values": {"refractive_index_at_long_wavelengths": 1.52, "electronic_permittivity": 2.31, "refractive_index_at_589_nm": 1.53, "abbe_number": 100, "onset_of_direct_absorption_at_1_per_μm_eV": 8.93, "onset_above_band_gap_eV": 0.0, "onset_of_direct_absorption_at_10_per_μm_eV": 9.47, "direct_absorption_at_589_nm_per_μm": 0, "efficiency_of_an_ideal_solar_cell_0.5_μm_thick_by_direct_absorption_percent": 0.0}, "measured": ["Measured on NH4F (solid, P63mc): refractive index 1.315 (at 589 nm)."], "ground_state": {"method": "r²SCAN+rVV10", "program": "dft", "energy_above_hull_meV_per_atom": 0, "magnetic_order": "none"}, "notes_on_the_results": {"notes": ["Every transition is moved up by 1.47 eV, which makes the least direct gap 8.93 eV, as in HSE06. That is also its band gap.", "The transition across r²SCAN+rVV10's least direct gap, at Γ, is allowed: its Kane energy 2|p|²/m is 8.20 eV, as a mean over polarisations. That is summed over the 3 transitions within about 0.03 eV of the lowest.", "Up to 16 eV, the mean ε₂, smoothed by 0.1 eV, has peaks of 3.0 at 12.1 eV and 3.5 at 15.4 eV."]}, "run_times": {"this_property": ["HSE06 single point with band energies (6 atoms, 128 k-points, bands at 2 k-points): 6 s on 16 vCPUs (AMD EPYC).", "r²SCAN+rVV10 single point with independent-particle optics (6 atoms, 500 k-points, 21 bands, k·p interpolation between the k-points): 10 s on 4 vCPUs (AMD EPYC).", "r²SCAN+rVV10 single point with independent-particle optics (6 atoms, 500 k-points, 1 k-point for the optics, 10 empty bands): 4 s on 4 vCPUs (AMD EPYC).", "Together these used 2.5 vCPU-minutes."]}}